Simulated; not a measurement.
{"material": "amorphous Ti₀.₈Lu₀.₂O₁.₉ on GaN", "family": "amorphous insulators on GaN and silicon carbide", "design": {"channel": "GaN", "host": "Ti", "guest": "Lu", "share": 0.2, "nitrogen": 0}, "what": "one cell of amorphous Ti₀.₈Lu₀.₂O₁.₉", "formula": "Lu8Ti32O76", "method": "Quenched from the melt with the learned potential PET-MAD, which also gave the vibrations, and relaxed with its cell in r²SCAN (our DFT code). The gap with vibrations is from one snapshot, so its difference from the gap at rest is noisy. A gap is at Γ. It passes over one filled level for every 20 anions, and up to as many empty ones that are spread over fewer than ten atoms. The number of empty levels that are passed over is 0 in r²SCAN, 0 in HSE06, and in dielectric-dependent PBE0 0 at rest and 4 in the snapshot. So those four gaps may not all end on the same level. With no empty level passed over in each, and the same filled ones, the gaps would be 3.29, 4.53, 4.97 and 4.56 eV. Our DFT code is version 0.2.0, and VASP is version 6.6.1, in our patched build r10. PET-MAD gives forces in two ways, as the gradient of its energy and by a quicker direct prediction, which needn't agree with it. This cell was quenched with the gradient, and the glasses in the method's own check against measurements with the direct forces. The optical permittivity is from r²SCAN in VASP.", "check_against_measurements": {"summary": "Barriers for holes were compared with 18 photoemission values from three groups, mostly of simple oxides on GaN. A change of insulator within one group's values was 0.63 eV off, against 1.03 eV for predicting no change, but among the metal oxides alone it was hardly better than predicting no change. Barriers for electrons failed the same check (1.6 eV off, no better than no change), and oxynitrides, the interface's own dipole and the other properties are unchecked.", "properties": {"barrier for holes": {"bar": "missed, with an error in a change of 0.63 eV, where 0.5 was allowed and predicting no change gives 1.03", "least_change_taken_as_resolved": "0.65 eV"}}, "failed": {"barrier for electrons": "an error in a change of 1.63 eV, against a bar of 0.50 and 1.60 for predicting no change"}}, "known_limit": "Against 12 measured cases on GaN and SiC, ten of this method's conduction edges were within about 0.8 eV, as often high as low. MgO's was about 3 eV too low, and that of an oxide of Al and Ti 1.5 eV too high. So a change in the barrier for electrons between insulators was no better than predicting none.", "caveats": ["By our own rule, a cell is partly crystallised if its cations' strongest Bragg peak is over half a perfect crystal's. Glassy ones have 0.15 to 0.4 of it, and some lie between.", "The hybrid's gaps of these glasses can miss those of real films by about 2 eV either way. Silica's is 9.9 eV against a measured 8.9 (Afanas'ev and Stesmans, 2000), and MgO's barriers on GaN are 2.3 eV for holes and 0.1 for electrons, against a measured 1.2 and 2.8 (Supardan and colleagues, 2019)."], "quench_ps": 14.1, "partly_crystallised": false, "density_g_cm3": 4.574, "optical_permittivity_zz": 4.608, "gap_ev": {"r2scan": 3.295, "hse06": 4.529, "dielectric_dependent_pbe0": 4.973, "dielectric_dependent_pbe0_with_vibrations": 4.835}, "cations": {"Lu": {"anions_around": 6.5, "median_bond_angstrom": 2.235}, "Ti": {"anions_around": 5.406, "median_bond_angstrom": 1.918}}, "largest_force_left_ev_angstrom": 0.024, "structure_from_learned_potential": {"lattice_angstrom": [[11.467, 0.0, 0.0], [0.0, 11.467, 0.0], [0.0, 0.0, 11.467]], "sites_fractional": [["O", 0.2198, 0.6826, 0.6812], ["O", 0.0407, 0.7474, 0.8398], ["O", 0.199, 0.6688, 0.165], ["O", 0.7883, 0.4041, 0.9495], ["Ti", 0.7633, 0.0076, 0.8107], ["Ti", 0.1033, 0.1984, 0.6957], ["Lu", 0.039, 0.2547, 0.2589], ["Ti", 0.9649, 0.6947, 0.4124], ["O", 0.6005, 0.3543, 0.514], ["O", 0.0153, 0.4634, 0.0102], ["O", 0.4163, 0.5673, 0.7967], ["Ti", 0.9832, 0.4379, 0.5107], ["O", 0.9718, 0.805, 0.0514], ["O", 0.1785, 0.9228, 0.2124], ["Lu", 0.42, 0.447, 0.9404], ["Ti", 0.7799, 0.533, 0.853], ["Lu", 0.5449, 0.1662, 0.1254], ["O", 0.278, 0.6659, 0.9544], ["O", 0.7824, 0.8606, 0.9047], ["Ti", 0.2823, 0.2801, 0.127], ["O", 0.4825, 0.5536, 0.0828], ["Ti", 0.1955, 0.7682, 0.2837], ["O", 0.3779, 0.914, 0.0656], ["Ti", 0.47, 0.9207, 0.8963], ["O", 0.9196, 0.9784, 0.7887], ["O", 0.1756, 0.0205, 0.6958], ["Ti", 0.5479, 0.2409, 0.4232], ["O", 0.7128, 0.1662, 0.8386], ["O", 0.3794, 0.0743, 0.8434], ["O", 0.9919, 0.1405, 0.6006], ["O", 0.5465, 0.0552, 0.9731], ["O", 0.9018, 0.7287, 0.553], ["O", 0.0708, 0.3418, 0.7483], ["Ti", 0.5288, 0.1537, 0.8329], ["O", 0.9482, 0.5388, 0.3979], ["O", 0.6402, 0.6322, 0.8733], ["O", 0.9062, 0.5627, 0.7622], ["O", 0.348, 0.1309, 0.1541], ["O", 0.2296, 0.3255, 0.2684], ["Ti", 0.4117, 0.8613, 0.4277], ["Ti", 0.2506, 0.315, 0.445], ["Ti", 0.5894, 0.0304, 0.6075], ["O", 0.21, 0.2169, 0.5723], ["Ti", 0.8556, 0.4776, 0.1075], ["O", 0.6377, 0.1141, 0.4691], ["O", 0.9387, 0.6102, 0.1682], ["O", 0.3722, 0.6921, 0.4816], ["O", 0.5687, 0.7638, 0.401], ["Ti", 0.6958, 0.4616, 0.5715], ["O", 0.1441, 0.6822, 0.4213], ["Ti", 0.0561, 0.6105, 0.7405], ["Ti", 0.816, 0.0939, 0.1772], ["Ti", 0.6989, 0.7478, 0.98], ["O", 0.3072, 0.8701, 0.8567], ["O", 0.8605, 0.9369, 0.2266], ["O", 0.8194, 0.6293, 0.98], ["O", 0.5245, 0.1574, 0.6689], ["O", 0.5781, 0.2891, 0.2762], ["Ti", 0.0339, 0.1234, 0.9944], ["Lu", 0.8461, 0.0703, 0.4933], ["O", 0.6659, 0.0455, 0.204], ["Ti", 0.7996, 0.237, 0.9525], ["O", 0.7525, 0.0316, 0.6545], ["Ti", 0.7456, 0.7529, 0.513], ["O", 0.8639, 0.0777, 0.9926], ["O", 0.5902, 0.9692, 0.7817], ["O", 0.9615, 0.2565, 0.9278], ["O", 0.4731, 0.9361, 0.5513], ["Ti", 0.9665, 0.8735, 0.9002], ["O", 0.0937, 0.974, 0.9446], ["O", 0.1512, 0.1684, 0.8647], ["O", 0.3569, 0.7899, 0.2626], ["Ti", 0.8839, 0.7605, 0.181], ["Ti", 0.2384, 0.6121, 0.5315], ["O", 0.6684, 0.7397, 0.649], ["O", 0.2806, 0.4619, 0.4949], ["Lu", 0.6691, 0.8853, 0.2916], ["O", 0.727, 0.2218, 0.09], ["O", 0.7362, 0.9075, 0.4677], ["O", 0.9982, 0.0901, 0.1545], ["O", 0.2594, 0.9007, 0.4341], ["Ti", 0.0994, 0.3677, 0.9151], ["Lu", 0.0843, 0.6409, 0.0162], ["Ti", 0.0279, 0.9777, 0.2796], ["Lu", 0.1484, 0.0331, 0.5084], ["Ti", 0.551, 0.4483, 0.1937], ["Ti", 0.3244, 0.7035, 0.8059], ["O", 0.4676, 0.9674, 0.3057], ["O", 0.5412, 0.8004, 0.9865], ["O", 0.0711, 0.3342, 0.4322], ["O", 0.1309, 0.5308, 0.847], ["Ti", 0.5597, 0.6437, 0.7289], ["O", 0.8399, 0.391, 0.5593], ["O", 0.4687, 0.7738, 0.7665], ["Ti", 0.3383, 0.9713, 0.2006], ["O", 0.1275, 0.2385, 0.0795], ["O", 0.6995, 0.4833, 0.1637], ["O", 0.2543, 0.3785, 0.9802], ["O", 0.3879, 0.238, 0.4272], ["O", 0.4949, 0.5215, 0.3222], ["Lu", 0.3907, 0.7155, 0.093], ["O", 0.4408, 0.3373, 0.1098], ["O", 0.7219, 0.7732, 0.1399], ["O", 0.0804, 0.5409, 0.5919], ["O", 0.6957, 0.589, 0.4702], ["Ti", 0.2291, 0.0156, 0.8383], ["O", 0.9061, 0.3601, 0.1845], ["O", 0.9897, 0.9581, 0.4375], ["Ti", 0.5233, 0.6152, 0.4448], ["O", 0.8222, 0.7366, 0.3435], ["O", 0.5209, 0.5584, 0.5933], ["O", 0.8649, 0.1531, 0.3182], ["O", 0.6806, 0.4877, 0.728], ["O", 0.5114, 0.2939, 0.8893], ["O", 0.1223, 0.1034, 0.339], ["O", 0.0244, 0.7967, 0.283]]}, "structure_after_r2scan": {"lattice_angstrom": [[11.192, 0.092, -0.031], [0.092, 11.508, 0.06], [-0.031, 0.06, 11.692]], "sites_fractional": [["O", 0.217, 0.6848, 0.6758], ["O", 0.0427, 0.7505, 0.8381], ["O", 0.2007, 0.6731, 0.1565], ["O", 0.7812, 0.4036, 0.9507], ["Ti", 0.7611, 0.0093, 0.8087], ["Ti", 0.1006, 0.1942, 0.6941], ["Lu", 0.0418, 0.2483, 0.2633], ["Ti", 0.9648, 0.6853, 0.4038], ["O", 0.6008, 0.3508, 0.5153], ["O", 0.008, 0.4686, 0.9988], ["O", 0.4155, 0.5678, 0.7941], ["Ti", 0.9844, 0.4348, 0.5104], ["O", 0.9734, 0.8033, 0.0485], ["O", 0.1818, 0.918, 0.2141], ["Lu", 0.4077, 0.4609, 0.9457], ["Ti", 0.7761, 0.5324, 0.8528], ["Lu", 0.5465, 0.1744, 0.1326], ["O", 0.2821, 0.6613, 0.9497], ["O", 0.7835, 0.862, 0.9007], ["Ti", 0.2811, 0.2837, 0.1321], ["O", 0.4811, 0.562, 0.085], ["Ti", 0.201, 0.7609, 0.2808], ["O", 0.387, 0.9253, 0.0772], ["Ti", 0.4726, 0.9424, 0.914], ["O", 0.9218, 0.9878, 0.7957], ["O", 0.1798, 0.0206, 0.697], ["Ti", 0.5505, 0.2417, 0.4214], ["O", 0.7112, 0.1679, 0.8399], ["O", 0.3744, 0.0855, 0.856], ["O", 0.9892, 0.136, 0.5999], ["O", 0.5488, 0.0726, 0.9789], ["O", 0.908, 0.7233, 0.542], ["O", 0.0648, 0.3382, 0.745], ["Ti", 0.5238, 0.1686, 0.8344], ["O", 0.9464, 0.5297, 0.3945], ["O", 0.6406, 0.6381, 0.8652], ["O", 0.9022, 0.5697, 0.7625], ["O", 0.3544, 0.1368, 0.1671], ["O", 0.2295, 0.3297, 0.2697], ["Ti", 0.4125, 0.8558, 0.4328], ["Ti", 0.2498, 0.3121, 0.4484], ["Ti", 0.5785, 0.0344, 0.615], ["O", 0.2117, 0.2143, 0.575], ["Ti", 0.86, 0.4782, 0.1045], ["O", 0.6351, 0.1133, 0.4773], ["O", 0.9413, 0.6099, 0.1653], ["O", 0.3737, 0.6887, 0.4826], ["O", 0.5736, 0.7618, 0.4053], ["Ti", 0.6922, 0.4594, 0.576], ["O", 0.1486, 0.6683, 0.4125], ["Ti", 0.0537, 0.6141, 0.7348], ["Ti", 0.818, 0.0938, 0.1797], ["Ti", 0.6997, 0.748, 0.975], ["O", 0.3187, 0.8742, 0.8625], ["O", 0.8607, 0.9342, 0.227], ["O", 0.8173, 0.6278, 0.9802], ["O", 0.5136, 0.1621, 0.6745], ["O", 0.5804, 0.2936, 0.2782], ["Ti", 0.0367, 0.1228, 0.9994], ["Lu", 0.8406, 0.0661, 0.4921], ["O", 0.6638, 0.0487, 0.2112], ["Ti", 0.7976, 0.2386, 0.9559], ["O", 0.7467, 0.0247, 0.6551], ["Ti", 0.7445, 0.7505, 0.5087], ["O", 0.8663, 0.0798, 0.0002], ["O", 0.5813, 0.973, 0.7894], ["O", 0.9624, 0.2596, 0.936], ["O", 0.4685, 0.9382, 0.5526], ["Ti", 0.968, 0.8743, 0.9026], ["O", 0.0973, 0.9733, 0.9488], ["O", 0.145, 0.1664, 0.8636], ["O", 0.3641, 0.7831, 0.2644], ["Ti", 0.8845, 0.7603, 0.1789], ["Ti", 0.2394, 0.6069, 0.5309], ["O", 0.6741, 0.7327, 0.6434], ["O", 0.2839, 0.4566, 0.4977], ["Lu", 0.6693, 0.8835, 0.2904], ["O", 0.7297, 0.2241, 0.0938], ["O", 0.7424, 0.9047, 0.4613], ["O", 0.9996, 0.0857, 0.1603], ["O", 0.2554, 0.8915, 0.4338], ["Ti", 0.0943, 0.3715, 0.9048], ["Lu", 0.0858, 0.6405, 0.0085], ["Ti", 0.0311, 0.9736, 0.2832], ["Lu", 0.151, 0.03, 0.5096], ["Ti", 0.5501, 0.4535, 0.1933], ["Ti", 0.3246, 0.7072, 0.7981], ["O", 0.4672, 0.9638, 0.3154], ["O", 0.5378, 0.8025, 0.9753], ["O", 0.0715, 0.3265, 0.4333], ["O", 0.131, 0.5288, 0.8371], ["Ti", 0.5564, 0.6394, 0.7211], ["O", 0.8428, 0.3915, 0.5661], ["O", 0.4573, 0.7647, 0.7291], ["Ti", 0.3398, 0.978, 0.2104], ["O", 0.1357, 0.2228, 0.0885], ["O", 0.7014, 0.4844, 0.1633], ["O", 0.2438, 0.3799, 0.9837], ["O", 0.3885, 0.2317, 0.4258], ["O", 0.4945, 0.522, 0.3222], ["Lu", 0.3883, 0.7251, 0.0873], ["O", 0.4422, 0.3443, 0.1079], ["O", 0.7202, 0.7781, 0.133], ["O", 0.0793, 0.5395, 0.5915], ["O", 0.6996, 0.5828, 0.4697], ["Ti", 0.2277, 0.0158, 0.84], ["O", 0.9156, 0.3599, 0.1792], ["O", 0.9916, 0.9577, 0.437], ["Ti", 0.5275, 0.6115, 0.4429], ["O", 0.8189, 0.7302, 0.3356], ["O", 0.5226, 0.551, 0.5897], ["O", 0.8673, 0.1507, 0.32], ["O", 0.6792, 0.4814, 0.7311], ["O", 0.5004, 0.3088, 0.8817], ["O", 0.1343, 0.0975, 0.3408], ["O", 0.0254, 0.7938, 0.2827]]}, "run_times": ["r²SCAN and HSE06 on the channel's crystal in our DFT code (4 atoms): 11 s on 16 vCPUs (Intel Xeon).", "melt and quench of the insulator on the channel with PET-MAD, 10 runs (293 atoms): 819 to 1,983 s each on 16 vCPUs (AMD EPYC, Intel Xeon).", "r²SCAN relaxation of the stack in our DFT code, 10 runs (383 atoms): 527 to 1,035 s each on 16 vCPUs (Intel Xeon).", "melt, quench and vibrations of the glass with PET-MAD, on its energy's gradient, 6 runs (116 atoms): 3,354 to 4,105 s each on 4 vCPUs (AMD EPYC).", "r²SCAN relaxation of the glass in our DFT code, 6 runs (116 atoms): 348 to 1,095 s each on 16 vCPUs (AMD EPYC, Intel Xeon).", "levels of the glass in our DFT code, once with HSE06 and twice with dielectric-dependent PBE0, 6 runs (116 atoms): 437 to 991 s each on 16 vCPUs (AMD EPYC, Intel Xeon)."]}